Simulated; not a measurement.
{"formula": "Sb2S3", "space_group": "P2_1/c", "property": "refractive index and optical absorption", "method": {"name": "r²SCAN+rVV10 by independent particles, moved to HSE06's gap, without excitons, local fields, phonons or spin–orbit coupling", "program": "dft", "known_error": "In our tests on 54 crystals with direct gaps over 1.2 eV, it missed the refractive index measured below the gap by 3% on average, while Abbe numbers were about a quarter too high, and absorption near the edge was often only half the measured."}, "notes": ["Local fields would lower the index and the absorption most for light polarised perpendicular to its layers. In our tests on four layered semiconductors, that index less the one within the layers was 0.2 to 0.6 too high, so a large birefringence may be half the real one, and a small one many times too small or of the wrong sign. If p, d or f levels of Sb form a band edge, spin–orbit coupling mixes them, which can brighten a weak or forbidden transition, though not one that parity forbids, and can shrink the spread between polarisations.", "The onsets share the error of HSE06's gap. In our tests on 150 semiconductors to which it gave 1 to 4 eV, HSE06 missed the measured gap by 0.3 eV on average, and was up to about 1 eV too narrow in ionic ones.", "The remaining notes are on the crystal's structure and ground state.", "The gap in r²SCAN+rVV10 is typically 20 to 30% too narrow, by our tests."], "caution": "The crystal's structure or ground state is in some doubt; see the notes after the results.", "values": {"refractive_index_at_long_wavelengths": 2.89, "electronic_permittivity": 8.37, "refractive_index_at_589_nm": 3.24, "refractive_index_at_589_nm_by_polarisation": {"along b": 3.05, "nearly perpendicular to the bc plane": 3.24, "at 4° from c": 3.41}, "birefringence_at_long_wavelengths": 0.29, "birefringence_at_589_nm": 0.368, "abbe_number": null, "onset_of_direct_absorption_at_1_per_μm_eV": 2.45, "onset_above_band_gap_eV": 0.22, "onset_of_direct_absorption_at_10_per_μm_eV": 2.89, "direct_absorption_at_589_nm_per_μm": 0, "efficiency_of_an_ideal_solar_cell_0.5_μm_thick_by_direct_absorption_percent": 13.3}, "measured": ["Measured on Sb2S3 (phase not stated): electronic permittivity 7.2 (single crystal, in the basal plane, 90 K, far-infrared reflectivity).", "Measured on Sb2S3 (Pnma): electronic permittivity 7.2 (in the basal plane, 320 K, infrared reflectance).", "Measured on Sb2S3 (phase not stated): electronic permittivity 9.5 (single crystal, along c, 90 K, far-infrared reflectivity).", "Measured on Sb2S3 (Pnma): refractive index 3.308 (at 1550 nm, crystalline state, ellipsometry).", "Measured on Sb2S3 (amorphous): refractive index 3.148 (at 633 nm, ellipsometry).", "Measured on Sb2S3 (amorphous): refractive index 2.943 (at 800 nm, ellipsometry).", "Measured on Sb2S3 (stibnite, Pnma): size of the birefringence 0.75 (single crystal, at 589 nm, difference of two measured principal indices).", "Measured on Sb2S3 (stibnite, Pnma): size of the birefringence 0.61 (single crystal, at 610 nm, difference of two measured principal indices)."], "structure": {"cell": {"a": 4.248, "b": 9.823, "c": 13.172, "beta": 108.32}, "sites": [["Sb", "4e", 0.1125, 0.1781, 0.4885], ["Sb", "4e", 0.3911, 0.1751, 0.7625], ["S", "4e", 0.0843, 0.6071, 0.6017], ["S", "4e", 0.3576, 0.1018, 0.348], ["S", "4e", 0.4101, 0.7072, 0.3767]], "relaxed_in": "r²SCAN+rVV10", "starting_structure": "a calculated one from the Open Quantum Materials Database"}, "ground_state": {"method": "r²SCAN+rVV10", "program": "dft", "energy_above_hull_meV_per_atom": 34, "magnetic_order": "none"}, "notes_on_the_results": {"notes": ["Every transition is moved up by 0.44 eV, which makes the least direct gap 2.28 eV, as in HSE06. The band gap in HSE06 is 2.22 eV, and without phonons nothing is absorbed between the two.", "The transition across r²SCAN+rVV10's least direct gap, at Γ, is weak: its Kane energy 2|p|²/m is 0.35 eV, as a mean over polarisations. The first transition at that point whose mean Kane energy is 1 eV or more lies 1.01 eV higher.", "Some polarisation reaches 1 per μm at 2.33 eV, and at 2.67 eV all of them do, a spread of 0.34 eV. The first polarisation lies at 31° from a and the last nearly perpendicular to the ab plane, 65° apart.", "Up to 9 eV, the mean ε₂, smoothed, has a peak of 14 at 4.4 eV.", "The mean index rises by 0.4180 from 656 to 486 nm, for an Abbe number of 5.4, which doesn't count, since the crystal absorbs at or near those wavelengths.", "Sunlight (AM1.5G) offers 10.2 mA/cm² above the band gap of 2.22 eV, of which a film 500 nm thick on a mirror, with no reflection at its front, absorbs 7.5 by direct transitions. With only the radiative loss of a perfect absorber with that gap, a film's efficiency would be 13.3%.", "The remaining notes are on the crystal's structure and ground state.", "The crystal lies 34 meV per atom above another structure of this formula, one from the Materials Project in space group Pnma, whose strongest bonds, judged by their lengths, form chains."]}, "run_times": {"this_property": ["HSE06 single point with band energies (20 atoms, 24 k-points, bands at 5 k-points): 30 s on 32 vCPUs (AMD EPYC).", "r²SCAN+rVV10 single point with independent-particle optics, 2 runs (20 atoms, 45 k-points): 20 s (1 k-point for the optics, 36 empty bands) and 3.1 min (94 empty bands) on 16 vCPUs (AMD EPYC).", "Together these used 70 vCPU-minutes."]}}